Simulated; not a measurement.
{"formula": "C8H20I4N2Pb", "space_group": "P2_1/c", "property": "orbital make-up of the electronic states", "method": {"name": "r²SCAN+rVV10, with Löwdin's projections of the states", "program": "our DFT code", "known_error": "In our tests on 61 crystals, our DFT code and VASP agreed within 0.05 eV on a centre and 1 point on a share nine times in ten, but another choice of orbitals often changes a share by 10 to 60% of itself, and typically moves a centre by 0.1 eV, or by 0.3 for an early metal's d and 0.7 for a metal's p."}, "notes": ["Our DFT code projects the states on free atoms' orbitals, made orthogonal by Löwdin's method, and our own script averages over energy, so counts and shares are approximate.", "A shell's centre is the mean energy of the middle 80% of its filled states, over all its element's atoms, and its marks are the means around their 10% and 90% points. Its count includes its share of the bonds, so a formally empty shell has one too.", "Energies are from the valence-band top, and states are counted down to −12 eV, or −17 for Pb 6s. A shell may have gaps between its marks, so its centre is a mean and needn't be a level. Weight in a distant band can pull a mark far out, and the centre too.", "The shares of the highest filled and the lowest empty state are means over any states that are degenerate with them. Those within 0.3 eV can differ, since a flatter band nearby can outweigh that state.", "The rest of the states lies in shells that aren't named, such as most elements' outer s, or in no orbital, as between the atoms.", "These states are calculated without spin–orbit coupling, which would split I 5p and Pb 6p.", "The remaining notes are on the crystal's structure and ground state.", "Without spin–orbit coupling, the gap in r²SCAN+rVV10 of a halide of Tl or Pb is typically about 10% too narrow.", "With spin–orbit coupling a gap in r²SCAN+rVV10 is usually too narrow, so it needn't be nearer the real one than the gap without."], "caution": "Some of these results are doubtful; see the notes after them.", "structure": {"cell": {"a": 13.156, "b": 8.268, "c": 9.03, "beta": 107.05}, "sites": [["N", "4e", 0.2049, 0.0106, 0.6777], ["H", "4e", 0.1361, 0.5293, 0.099], ["H", "4e", 0.1944, 0.0136, 0.7866], ["H", "4e", 0.2174, 0.1289, 0.6492], ["H", "4e", 0.2734, 0.719, 0.1903], ["H", "4e", 0.3169, 0.6607, 0.9454], ["H", "4e", 0.33, 0.0482, 0.493], ["H", "4e", 0.4088, 0.0817, 0.8106], ["H", "4e", 0.4312, 0.6121, 0.3991], ["H", "4e", 0.4804, 0.7193, 0.1681], ["H", "4e", 0.4818, 0.0173, 0.3556], ["Pb", "2a", 0, 0, 0], ["C", "4e", 0.2965, 0.5944, 0.1766], ["C", "4e", 0.3426, 0.5744, 0.0401], ["C", "4e", 0.4049, 0.5484, 0.2887], ["C", "4e", 0.4541, 0.5936, 0.1583], ["I", "4e", 0.0495, 0.6854, 0.8264], ["I", "4e", 0.2502, 0.0799, 0.0826]], "relaxed_in": "r²SCAN+rVV10", "starting_structure": "a measured one from the Crystallography Open Database"}, "values": {"filled_shells": {"N 2p": {"electrons_per_atom": 3.6, "centre_eV": -8.64, "lower_mark_eV": -9.7, "upper_mark_eV": -5.2}, "H 1s": {"electrons_per_atom": 0.6, "centre_eV": -6.0, "lower_mark_eV": -9.5, "upper_mark_eV": -2.8}, "Pb 6s": {"electrons_per_atom": 2.0, "centre_eV": -6.92, "lower_mark_eV": -9.0, "upper_mark_eV": -1.6}, "Pb 6p": {"electrons_per_atom": 1.6, "centre_eV": -3.19, "lower_mark_eV": -11.1, "upper_mark_eV": -1.7}, "C 2p": {"electrons_per_atom": 2.9, "centre_eV": -4.75, "lower_mark_eV": -8.5, "upper_mark_eV": -2.8}, "I 5p": {"electrons_per_atom": 5.5, "centre_eV": -1.24, "lower_mark_eV": -2.5, "upper_mark_eV": -0.6}}, "shares_within_0.3_eV_of_the_valence_band_top_percent": {"I 5p": 79, "Pb 6s": 17, "Pb 6p": 2, "C 2p": 1, "the rest": 1}, "shares_within_0.3_eV_of_the_conduction_band_bottom_percent": {"Pb 6p": 77, "I 5p": 10, "H 1s": 1, "the rest": 12}, "shares_of_the_highest_filled_state_percent": {"I 5p": 77, "Pb 6s": 21, "C 2p": 1, "the rest": 1}, "shares_of_the_lowest_empty_state_percent": {"Pb 6p": 80, "I 5p": 7, "H 1s": 1, "the rest": 12}}, "ground_state": {"method": "r²SCAN+rVV10", "program": "our DFT code", "energy_above_hull_meV_per_atom": 108, "magnetic_order": "none"}, "notes_on_the_results": {"notes": ["What a shell has below the lowest energy that is counted, as in the 2s bands of N, O and F, is left out, so its count can be short. That limit may run through a band here, so the marks and centres of Pb 6p may depend on it.", "The remaining notes are on the crystal's structure and ground state.", "The ground state's band edges weren't searched for again with spin–orbit coupling, so its gap with that may be too wide."]}, "run_times": {"this_property": ["Our DFT code, r²SCAN+rVV10 single point with density of states (70 atoms, 3×3×3 k-mesh, 245-point k-mesh for the density of states): 3.8 min on 16 vCPUs (Intel Xeon)."]}}